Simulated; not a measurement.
{"formula": "La3Re2O10", "space_group": "C2/m", "property": "shifts of the vibrations at Γ with pressure", "method": {"name": "harmonic modes at Γ, from force constants by displacements in r²SCAN, in cells with 2% less and more volume, with the shape and atoms relaxed, in the same magnetic order", "program": "The DFT code, with our own scripts for the modes and their slopes", "known_error": "We haven't tested a magnet's slopes against measurement, but in 14 insulators without moments, half of 62 measured slopes, all under 10 cm⁻¹ per GPa, were met within 0.4."}, "notes": ["A Grüneisen parameter is −d ln ν/d ln V, and a slope is that times the frequency over the bulk modulus, both at zero pressure and 0 K.", "In our tests, two codes' Grüneisen parameters differed by up to 0.15 for lines above 170 cm⁻¹, and mostly by up to 0.4 for those from 90 to 150, and none under 90 was compared. For a line near 90 cm⁻¹ that pressure softens fast, they were −5.9 and −4.4.", "Polar modes are taken at their transverse frequencies.", "The magnetic order lowers the symmetry, and so splits some lines. Their means are given.", "The cell's angles change too, so the axes' changes needn't add up to the volume's.", "The values leave out spin–orbit coupling.", "The remaining notes are on the crystal's structure and ground state.", "r²SCAN can choose the wrong magnetic order, or give one to a crystal that really has none."], "caution": "The crystal's structure or ground state is in some doubt; see the notes after the results.", "structure": {"cell": {"a": 7.898, "b": 7.853, "c": 7.134, "beta": 115.21}, "sites": [["La", "2a", 0, 0, 0], ["La", "4h", 0, 0.2581, 0.5], ["Re", "4i", 0.3659, 0, 0.8257], ["O", "4i", 0.0963, 0, 0.7195], ["O", "4i", 0.3289, 0, 0.5294], ["O", "4i", 0.354, 0, 0.096], ["O", "8j", 0.1336, 0.2648, 0.2122]], "relaxed_in": "r²SCAN", "starting_structure": "a measured one from the Crystallography Open Database"}, "values": {"highest_mode_slope_cm-1_per_GPa": 3.7, "highest_mode_gruneisen_parameter": 0.59, "least_gruneisen_parameter_of_modes_from_50_cm-1": 0.3, "modes": [{"frequency_cm-1": 72, "symmetry": "Bg", "allowed_in": "Raman", "gruneisen_parameter": 6.3, "slope_cm-1_per_GPa": 3.5, "kinetic_energy_and_motion": "O 48%, La 46%"}, {"frequency_cm-1": 95, "symmetry": "Bu", "allowed_in": "infrared", "gruneisen_parameter": 2.2, "slope_cm-1_per_GPa": 1.7, "kinetic_energy_and_motion": "La 91%"}, {"frequency_cm-1": 95, "symmetry": "Bg", "allowed_in": "Raman", "gruneisen_parameter": 1.1, "slope_cm-1_per_GPa": 0.8, "kinetic_energy_and_motion": "O 46%, La 42%"}, {"frequency_cm-1": 109, "symmetry": "Au", "allowed_in": "infrared", "gruneisen_parameter": 2.1, "slope_cm-1_per_GPa": 1.8, "kinetic_energy_and_motion": "La 94%"}, {"frequency_cm-1": 112, "symmetry": "Bu", "allowed_in": "infrared", "gruneisen_parameter": 2.8, "slope_cm-1_per_GPa": 2.5, "kinetic_energy_and_motion": "La 66%, Re 26%"}, {"frequency_cm-1": 113, "symmetry": "Bg", "allowed_in": "Raman", "gruneisen_parameter": 0.6, "slope_cm-1_per_GPa": 0.6, "kinetic_energy_and_motion": "La 74%, O 18%"}, {"frequency_cm-1": 126, "symmetry": "Bu", "allowed_in": "infrared", "gruneisen_parameter": 2.4, "slope_cm-1_per_GPa": 2.4, "kinetic_energy_and_motion": "La 59%, Re 24%, O 17%"}, {"frequency_cm-1": 132, "symmetry": "Au", "allowed_in": "infrared", "gruneisen_parameter": 1.5, "slope_cm-1_per_GPa": 1.5, "kinetic_energy_and_motion": "La 45%, O 35%, Re 20%"}, {"frequency_cm-1": 134, "symmetry": "Ag", "allowed_in": "Raman", "gruneisen_parameter": 1.1, "slope_cm-1_per_GPa": 1.1, "kinetic_energy_and_motion": "Re 49%, La 46%"}, {"frequency_cm-1": 157, "symmetry": "Bu", "allowed_in": "infrared", "gruneisen_parameter": 2.6, "slope_cm-1_per_GPa": 3.2, "kinetic_energy_and_motion": "La 83%"}, {"frequency_cm-1": 170, "symmetry": "Bg", "allowed_in": "Raman", "gruneisen_parameter": 1.92, "slope_cm-1_per_GPa": 2.6, "kinetic_energy_and_motion": "Re 40%, La 35%, O 25%; turns Re₂O₁₀ groups"}, {"frequency_cm-1": 179, "symmetry": "Ag", "allowed_in": "Raman", "gruneisen_parameter": 1.34, "slope_cm-1_per_GPa": 1.9, "kinetic_energy_and_motion": "O 44%, La 36%, Re 20%"}, {"frequency_cm-1": 198, "symmetry": "Au", "allowed_in": "infrared", "gruneisen_parameter": 1.5, "slope_cm-1_per_GPa": 2.3, "kinetic_energy_and_motion": "O 81%; bends Re₂O₁₀ groups"}, {"frequency_cm-1": 236, "symmetry": "Ag", "allowed_in": "Raman", "gruneisen_parameter": 0.5, "slope_cm-1_per_GPa": 0.9, "kinetic_energy_and_motion": "O 58%, Re 24%, La 17%; bends Re₂O₁₀ groups"}, {"frequency_cm-1": 239, "symmetry": "Bg", "allowed_in": "Raman", "gruneisen_parameter": 1.0, "slope_cm-1_per_GPa": 1.9, "kinetic_energy_and_motion": "O 85%; bends Re₂O₁₀ groups"}, {"frequency_cm-1": 257, "symmetry": "Bu", "allowed_in": "infrared", "gruneisen_parameter": 1.33, "slope_cm-1_per_GPa": 2.7, "kinetic_energy_and_motion": "O 84%; bends Re₂O₁₀ groups"}, {"frequency_cm-1": 259, "symmetry": "Ag", "allowed_in": "Raman", "gruneisen_parameter": 1.08, "slope_cm-1_per_GPa": 2.2, "kinetic_energy_and_motion": "Re 83%, O 17%; bends Re₂O₁₀ groups"}, {"frequency_cm-1": 265, "symmetry": "Bu", "allowed_in": "infrared", "gruneisen_parameter": 1.1, "slope_cm-1_per_GPa": 2.3, "kinetic_energy_and_motion": "O 81%, Re 18%; bends Re₂O₁₀ groups"}, {"frequency_cm-1": 270, "symmetry": "Au", "allowed_in": "infrared", "gruneisen_parameter": 1.57, "slope_cm-1_per_GPa": 3.3, "kinetic_energy_and_motion": "O 95%; bends Re₂O₁₀ groups"}, {"frequency_cm-1": 302, "symmetry": "Bg", "allowed_in": "Raman", "gruneisen_parameter": 0.57, "slope_cm-1_per_GPa": 1.3, "kinetic_energy_and_motion": "O 90%; bends Re₂O₁₀ groups"}, {"frequency_cm-1": 306, "symmetry": "Bu", "allowed_in": "infrared", "gruneisen_parameter": 1.47, "slope_cm-1_per_GPa": 3.5, "kinetic_energy_and_motion": "O 88%; bends Re₂O₁₀ groups"}, {"frequency_cm-1": 341, "symmetry": "Au", "allowed_in": "infrared", "gruneisen_parameter": 0.6, "slope_cm-1_per_GPa": 1.6, "kinetic_energy_and_motion": "O 86%; bends Re₂O₁₀ groups"}, {"frequency_cm-1": 348, "symmetry": "Ag", "allowed_in": "Raman", "gruneisen_parameter": 0.84, "slope_cm-1_per_GPa": 2.3, "kinetic_energy_and_motion": "O 94%; bends Re₂O₁₀ groups"}, {"frequency_cm-1": 364, "symmetry": "Ag", "allowed_in": "Raman", "gruneisen_parameter": 1.48, "slope_cm-1_per_GPa": 4.2, "kinetic_energy_and_motion": "O 97%; bends Re₂O₁₀ groups"}, {"frequency_cm-1": 379, "symmetry": "Bu", "allowed_in": "infrared", "gruneisen_parameter": 1.2, "slope_cm-1_per_GPa": 3.6, "kinetic_energy_and_motion": "O 90%; bends Re₂O₁₀ groups"}, {"frequency_cm-1": 415, "symmetry": "Au", "allowed_in": "infrared", "gruneisen_parameter": 0.69, "slope_cm-1_per_GPa": 2.2, "kinetic_energy_and_motion": "O 91%; bends Re₂O₁₀ groups"}, {"frequency_cm-1": 428, "symmetry": "Bg", "allowed_in": "Raman", "gruneisen_parameter": 0.56, "slope_cm-1_per_GPa": 1.9, "kinetic_energy_and_motion": "O 98%; bends Re₂O₁₀ groups"}, {"frequency_cm-1": 456, "symmetry": "Ag", "allowed_in": "Raman", "gruneisen_parameter": 0.64, "slope_cm-1_per_GPa": 2.3, "kinetic_energy_and_motion": "O 93%"}, {"frequency_cm-1": 468, "symmetry": "Bu", "allowed_in": "infrared", "gruneisen_parameter": 0.77, "slope_cm-1_per_GPa": 2.8, "kinetic_energy_and_motion": "O 99%; stretches La–O"}, {"frequency_cm-1": 475, "symmetry": "Bg", "allowed_in": "Raman", "gruneisen_parameter": 0.54, "slope_cm-1_per_GPa": 2.0, "kinetic_energy_and_motion": "O 97%; bends Re₂O₁₀ groups"}, {"frequency_cm-1": 489, "symmetry": "Au", "allowed_in": "infrared", "gruneisen_parameter": 0.3, "slope_cm-1_per_GPa": 1.1, "kinetic_energy_and_motion": "O 98%; bends Re₂O₁₀ groups"}, {"frequency_cm-1": 502, "symmetry": "Ag", "allowed_in": "Raman", "gruneisen_parameter": 0.94, "slope_cm-1_per_GPa": 3.7, "kinetic_energy_and_motion": "O 100%"}, {"frequency_cm-1": 526, "symmetry": "Bu", "allowed_in": "infrared", "gruneisen_parameter": 1.13, "slope_cm-1_per_GPa": 4.6, "kinetic_energy_and_motion": "O 98%; stretches Re–O"}, {"frequency_cm-1": 540, "symmetry": "Ag", "allowed_in": "Raman", "gruneisen_parameter": 0.96, "slope_cm-1_per_GPa": 4.0, "kinetic_energy_and_motion": "O 98%; stretches Re–O antisymmetrically"}, {"frequency_cm-1": 564, "symmetry": "Bu", "allowed_in": "infrared", "gruneisen_parameter": 1.11, "slope_cm-1_per_GPa": 4.9, "kinetic_energy_and_motion": "O 98%; stretches Re–O antisymmetrically"}, {"frequency_cm-1": 602, "symmetry": "Ag", "allowed_in": "Raman", "gruneisen_parameter": 1.1, "slope_cm-1_per_GPa": 5.2, "kinetic_energy_and_motion": "O 96%; stretches Re–O antisymmetrically"}, {"frequency_cm-1": 629, "symmetry": "Bg", "allowed_in": "Raman", "gruneisen_parameter": 0.79, "slope_cm-1_per_GPa": 3.9, "kinetic_energy_and_motion": "O 92%; stretches Re–O antisymmetrically"}, {"frequency_cm-1": 630, "symmetry": "Bu", "allowed_in": "infrared", "gruneisen_parameter": 0.71, "slope_cm-1_per_GPa": 3.5, "kinetic_energy_and_motion": "O 95%; stretches Re–O"}, {"frequency_cm-1": 633, "symmetry": "Au", "allowed_in": "infrared", "gruneisen_parameter": 0.78, "slope_cm-1_per_GPa": 3.9, "kinetic_energy_and_motion": "O 92%; stretches Re–O antisymmetrically"}, {"frequency_cm-1": 636, "symmetry": "Ag", "allowed_in": "Raman", "gruneisen_parameter": 0.46, "slope_cm-1_per_GPa": 2.3, "kinetic_energy_and_motion": "O 99%; stretches Re–O symmetrically"}, {"frequency_cm-1": 648, "symmetry": "Bu", "allowed_in": "infrared", "gruneisen_parameter": 0.66, "slope_cm-1_per_GPa": 3.4, "kinetic_energy_and_motion": "O 94%; stretches Re–O"}, {"frequency_cm-1": 794, "symmetry": "Ag", "allowed_in": "Raman", "gruneisen_parameter": 0.59, "slope_cm-1_per_GPa": 3.7, "kinetic_energy_and_motion": "O 99%; stretches Re–O symmetrically"}], "bulk_modulus_GPa": 128, "percent_change_of_axes_for_1_percent_of_volume": {"a": 0.29, "b": 0.12, "c": 0.52}}, "ground_state": {"method": "r²SCAN", "program": "dft", "energy_above_hull_meV_per_atom": 0, "magnetic_order": "antiferromagnetic"}, "notes_on_the_results": {"notes": ["A separate calculation of its harmonic spectrum, by frozen waves, found no imaginary mode at its own wavevectors.", "The remaining notes are on the crystal's structure and ground state.", "In r²SCAN, a gap as narrow as this crystal's is often half the real one, or less."]}, "run_times": {"this_property": ["r²SCAN relaxation in a fixed cell, 11 runs (30 atoms, 105 k-points, spin-polarised): from 60 s (4 steps) to 98 s (7 steps) on 16 vCPUs (AMD EPYC), summing to 15 min.", "r²SCAN finite-difference Γ-point phonons with their ground state, 3 runs (30 atoms, 105 k-points, spin-polarised): 89 min to 3.4 h each on 16 vCPUs, summing to 8.1 h.", "Together these used 133 vCPU-hours."]}}